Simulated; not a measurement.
{"formula": "CuIn3Sn", "space_group": "C2/m", "property": "relaxed structure and formation energy", "method": {"name": "r²SCAN", "program": "dft", "known_error": "On alloys and other crystals with few anions or none in our tests, it missed measured formation enthalpies by 0.05 eV per atom and volumes by 1.5% on average. Its competing phases and elements may have used any of our builds. Put on one zero, their energies agreed within 0.13 meV per atom in nine of ten, but about one magnetic run in fifty ended in another state."}, "notes": ["The values with spin–orbit coupling rest on a further run, with no atom moved. All the others leave it out.", "The hull is built from a list of measured and predicted phases of these elements, in the same method. Most of those were relaxed by a learned potential and then loosely by DFT, which in a few left the potential's cell as it was.", "In our tests the cohesive energies of 22 transition metals missed by 0.4 eV per atom on average, and a compound carries its elements' errors in proportion.", "The states at the Fermi level are averaged over about 0.1 eV.", "A label such as In1 counts that element's sites, in the structure's order.", "The formation energy is relative to fcc Cu, tetragonal In and grey Sn.", "Our list of phases has no other structure of this formula, so none was compared.", "r²SCAN puts grey tin, the reference for Sn, about 0.1 eV per atom too far below white tin, the metal (against the real difference in Mehl et al., arXiv:2010.07168). So a metal's formation energy can be about 0.1 eV too high for each Sn atom, as our fit to measured intermetallics also finds, with a wide scatter. That changes its energy above the hull only where elemental Sn is a competing phase."], "caution": "Some of these results are doubtful; see the notes after them.", "structure": {"cell": {"a": 21.068, "b": 3.404, "c": 6.535, "beta": 91.16}, "sites": [["Cu", "4i", 0.0543, 0, 0.4235], ["In", "4i", 0.1204, 0, 0.0721], ["In", "4i", 0.2381, 0, 0.7953], ["In", "4i", 0.347, 0, 0.5071], ["Sn", "4i", 0.4696, 0, 0.2408]], "relaxed_in": "r²SCAN", "before_relaxation": {"source": "a calculated one from the Alexandria database", "space_group": "C2/m", "cell": {"a": 18.433, "b": 3.817, "c": 7.088, "beta": 99.72}, "sites": [["Cu", "4i", 0.0634, 0, 0.4594], ["In", "4i", 0.0989, 0, 0.0998], ["In", "4i", 0.2134, 0, 0.8234], ["In", "4i", 0.3282, 0, 0.5408], ["Sn", "4i", 0.4627, 0, 0.266]]}}, "values": {"formation_energy_eV_per_atom": 0.045, "energy_above_hull_meV_per_atom": 92, "cohesive_energy_eV_per_atom": 2.83, "band_gap_eV": 0.0, "states_at_fermi_level_per_eV_per_atom": 0.36, "unenhanced_sommerfeld_coefficient_mJ_per_K2_per_mol_of_atoms": 0.86, "density_g_per_cm3": 7.47, "volume_Å3_per_atom": 23.43, "magnetic_order": "none", "formation_energy_with_spin_orbit_eV_per_atom": 0.045, "band_gap_with_spin_orbit_eV": 0.0, "states_at_fermi_level_with_spin_orbit_per_eV_per_atom": 0.36, "dimensions_of_bonding": 3, "is_polar": false, "nearest_neighbours_Å": {"Cu–Cu": 2.52, "Cu–In": 2.71, "Cu–Sn": 2.72, "In–In": 3.0}, "neighbours": {"Cu": "1 Cu at 2.52 Å, 3 In (1 at 2.71 and 2 at 2.72 Å) and 4 Sn (2 at 2.72 and 2 at 2.83 Å)", "In1": "1 Cu at 2.71 Å, 7 In at 3.10 to 3.53 Å and 2 Sn at 3.24 Å", "In2": "10 In at 3.00 to 3.53 Å", "In3": "2 Cu at 2.72 Å (78° apart), 7 In at 3.00 to 3.40 Å and 1 Sn at 3.14 Å", "Sn": "4 Cu (2 at 2.72 and 2 at 2.83 Å), 3 In (1 at 3.14 and 2 at 3.24 Å) and 3 Sn (2 at 3.40 and 1 at 3.42 Å)"}, "lowest_mixture_of_other_formulas": [{"formula": "CuIn2", "space_group": "Fm-3m", "share_of_atoms": 0.6, "formation_energy_eV_per_atom": -0.078, "structure_is_by_analogy": true}, {"formula": "In", "share_of_atoms": 0.2}, {"formula": "Sn", "share_of_atoms": 0.2}], "energy_above_that_mixture_meV_per_atom": 92}, "notes_on_the_results": {"notes": ["DFT reaches this structure both by itself and after a learned potential has taken the relaxation's first steps. No distortion of lower symmetry was looked for, except any that an order of spins or orbitals brings, so the crystal may be unstable against one.", "The crystal's relaxation moved far from the starting structure.", "No moments survive from a start with parallel spins."]}, "run_times": {"relaxation_and_ground_state": ["The learned potential PET-MAD, first guess at the structure, which DFT may not use (10 atoms): 12 s on 4 vCPUs (AMD EPYC).", "r²SCAN single point, 4 runs (10 atoms): from 13 s (48 k-points, spin-polarised) to 17 s (144 k-points, light settings) on 4 vCPUs (AMD EPYC), summing to 60 s.", "r²SCAN single point, 4 runs (10 atoms): from 8 s (144 k-points, spin-polarised, light settings) to 12 s (392 k-points) on 16 vCPUs (AMD EPYC), summing to 40 s.", "r²SCAN relaxation, 6 runs (10 atoms): from 8 s (80 k-points, 2 steps) to 39 s (200 k-points, 11 steps) on 16 vCPUs (AMD EPYC), summing to 1.9 min.", "r²SCAN single point with band energies (10 atoms, 225 k-points, bands at 264 k-points): 15 s on 16 vCPUs (AMD EPYC).", "r²SCAN single point with density of states (10 atoms, 135 k-points, 1,080-point k-mesh for the density of states): 16 s on 16 vCPUs (AMD EPYC).", "r²SCAN+SOC single point with density of states (10 atoms, 135 k-points, 1,080-point k-mesh for the density of states): 67 s on 16 vCPUs (AMD EPYC).", "Together these used 72 vCPU-minutes."]}}